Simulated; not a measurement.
{"formula": "V8C7", "space_group": "P4_332", "property": "lattice thermal conductivity", "of": {"temperature_K": 300}, "method": {"name": "the phonons' Boltzmann equation with three-phonon, four-phonon and isotope scattering but none by electrons, and wave-like tunnelling between branches, on forces from r²SCAN", "program": "The DFT code, phono3py 4.13 and FourPhonon 1.3, with our own scripts for the force constants", "known_error": "In our test on six metals, against the lattice's part in published calculations that have the electrons' scattering, three came within 15% and three were about 2 to 4 times too high, and four carbides and nitrides that we checked for their high values were 4 to 9 times too high."}, "notes": ["The conductivity is a mean over directions, for the perfect lattice as it is at 0 K, whether or not that survives to this temperature.", "The force constants were fitted to the forces in 24 randomly displaced supercells, without the long-range forces of Born charges, which need a gap.", "In r²SCAN the crystal has no gap, or one of under 0.1 eV. Heat that electrons carry, which is most of a good metal's, is left out, and so is their scattering of phonons. In our test, InAs, InSb and black phosphorus, whose calculated gaps are under 0.1 eV, came within 13% of their measured conductivities. Cu, TiC and θ-TaN came within 15% of the lattice's part in published calculations that have that scattering, but W was 4 times as high. Al was about 2 to 3.5 times as high as published even without it. TiN, HfN, TaC and NbC, which were checked for their high values, were 4 to 9 times as high as published lattice parts.", "The strongest bonds set the cubic forces' share, which says little of a loosely held atom.", "The carriers' medians are weighted by the heat that each mode carries, and that of the free path needn't be the product of the other two. These medians follow whichever modes still carry the heat, so more scattering can raise them.", "Branches are counted from the lowest at each wavevector.", "The phonons' mesh has 125 wavevectors, and a listed mode's share of the heat is that of all its equivalent wavevectors together. The modes nearest Γ also stand for the longer waves that the mesh misses, so their shares, and those of the lowest frequencies, depend on the mesh.", "Tunnelling between branches is in the conductivity, and is left out of the shares of the heat and of the medians.", "The grains' walls are taken to scatter every phonon.", "This cell is nearly made up of copies of a smaller one, whose branches it folds together, so tunnelling's share isn't settled. In our test, on structures that a learned potential relaxed and with its forces, practically pure MgO, Si and AlN in cells of 16 to 64 atoms got 11 to 25% less conductivity than in their own cells, and up to 22% of it counted as tunnelling, against under 1%.", "An element's sites are numbered in the order in which the structure lists them.", "The heat capacity and the diffusivity too are the vibrations' alone.", "The supercells' electrons are smeared by 0.2 eV, which weakens any anomaly that comes from the Fermi surface.", "Wavevectors q are in the reciprocal axes of the conventional cell."], "caution": "Some of these results are doubtful; see the notes after them.", "values": {"conductivity_W_per_m_K": 30, "isotopically_pure_conductivity_W_per_m_K": 30, "conductivity_in_100_nm_grains_W_per_m_K": 13, "frequency_below_which_heat_is_carried_in_100_nm_grains_cm-1": {"50%": 141, "90%": 234}, "percent_of_heat_by_the_lowest_three_branches_in_100_nm_grains": 47, "lattice_thermal_diffusivity_mm2_per_s": 10, "isochoric_heat_capacity_MJ_per_m3_K": 2.95, "heat_carriers": {"median_free_path_nm": 170, "median_speed_km_per_s": 5.2, "median_lifetime_ps": 29, "percent_of_heat_capacity_that_carries_half_the_heat": 0.89}, "frequency_below_which_heat_is_carried_cm-1": {"50%": 122, "90%": 192}, "percent_of_heat_by_frequency_cm-1": {"0 to 50": 12, "50 to 75": 8, "75 to 100": 15, "100 to 125": 18, "125 to 150": 15, "150 to 175": 16, "175 to 200": 9, "200 to 225": 2, "over 225": 5}, "percent_of_heat_by_branch": {"1": 27, "2": 14, "3": 22, "4": 5, "5": 12, "6": 1, "7 to 180": 18}, "modes_that_carry_the_most_heat": [{"branch": 3, "at": "q = (1/5, 1/5, 0)", "equivalent_wavevectors": 12, "frequency_cm-1": 103, "speed_km_per_s": 8.5, "lifetime_ps": 26, "percent_of_heat": 6.7}, {"branch": 1, "at": "q = (1/5, 1/5, 0)", "equivalent_wavevectors": 12, "frequency_cm-1": 62, "speed_km_per_s": 5.4, "lifetime_ps": 62, "percent_of_heat": 6.7}, {"branch": 1, "at": "q = (2/5, 1/5, 0)", "equivalent_wavevectors": 24, "frequency_cm-1": 97, "speed_km_per_s": 5.2, "lifetime_ps": 42, "percent_of_heat": 6.4}, {"branch": 2, "at": "q = (1/5, 0, 0)", "equivalent_wavevectors": 6, "frequency_cm-1": 45, "speed_km_per_s": 5.4, "lifetime_ps": 98, "percent_of_heat": 6.2}, {"branch": 1, "at": "q = (1/5, 0, 0)", "equivalent_wavevectors": 6, "frequency_cm-1": 44, "speed_km_per_s": 5.5, "lifetime_ps": 95, "percent_of_heat": 6.2}, {"branch": 5, "at": "q = (2/5, 1/5, 1/5)", "equivalent_wavevectors": 24, "frequency_cm-1": 166, "speed_km_per_s": 6.1, "lifetime_ps": 29, "percent_of_heat": 5.6}, {"branch": 3, "at": "q = (1/5, 1/5, 1/5)", "equivalent_wavevectors": 8, "frequency_cm-1": 124, "speed_km_per_s": 8.1, "lifetime_ps": 34, "percent_of_heat": 4.7}, {"branch": 3, "at": "q = (2/5, 1/5, 0)", "equivalent_wavevectors": 24, "frequency_cm-1": 134, "speed_km_per_s": 4.7, "lifetime_ps": 37, "percent_of_heat": 4.1}], "heat_capacity_weighted_anharmonic_linewidth_percent_of_frequency": 0.38, "cubic_forces_at_classical_thermal_displacements_percent_of_harmonic": 11, "four_phonon_percent_of_heat_carrying_phonons_scattering": 1, "tunnelling_percent_of_conductivity": null}, "structure": {"cell": {"a": 8.3}, "sites": [["V", "8c", 0.3783, 0.3783, 0.3783], ["V", "24e", 0.1051, 0.1312, 0.8779], ["C", "4a", 0.125, 0.125, 0.125], ["C", "12d", 0.125, 0.3742, 0.8758], ["C", "12d", 0.125, 0.6293, 0.6207]], "relaxed_in": "r²SCAN", "starting_structure": "a calculated one from the Materials Project"}, "ground_state": {"method": "r²SCAN", "program": "dft", "energy_above_hull_meV_per_atom": 3, "magnetic_order": "none"}, "notes_on_the_results": {"notes": ["Its phonons live so long that scattering by electrons, which is left out, may well dominate. So the conductivity may be several times too high, and fall too fast with temperature.", "The conductivity would be 1% higher without four-phonon scattering, and 1% higher in the relaxation-time approximation.", "Our own correction for the longest sound waves, which phono3py's mesh samples poorly, gives 14% of the conductivity.", "Tunnelling isn't calculated again for the mean values without four-phonon scattering, with one isotope of each element and in grains, but is held at 0.63 W/(m K).", "By the fitted force constants, the lowest optical mode at Γ is 183 cm⁻¹, with 87% of its kinetic energy on V (82% on V2) and 13% on C; and the lowest mode of the waves that double the cell, at X, is 108 cm⁻¹, moving the atoms mostly across the wavevector, with 84% of its kinetic energy on V (64% on V2 and 20% on V1) and 16% on C.", "A separate calculation of its harmonic spectrum, by frozen waves, found no imaginary mode at its own wavevectors."]}, "run_times": {"this_property": ["Drawing of randomly displaced supercells: 5 s on 4 vCPUs (Intel Xeon).", "r²SCAN single point, 28 runs: from 2.8 min (240 atoms, 9 k-points) to 12 min (300 atoms, 12 k-points) on 16 vCPUs (AMD EPYC), summing to 3.1 h.", "phono3py and FourPhonon, phonon Boltzmann transport with three-phonon scattering and randomly sampled four-phonon processes, after a fit of force constants to given forces (60 atoms, 125 three-phonon q-points): 6.2 min on 16 vCPUs (Intel Xeon).", "Together these used 51 vCPU-hours."]}}